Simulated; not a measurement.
{"title": "Diffusion of Ru through TiSi, by Ti vacancies", "series": ["Guests in TiSi, on the Ti site", "Ru in silicides, on a metal's site"], "method": "Plane-wave PAW DFT in our DFT code, in a neutral periodic cell of the ideal crystal, of fixed size, at 0 K, with no zero-point energy or spin–orbit coupling. The learned potential PET-MAD-S 1.6 proposed starting structures, and gives none of the values. r²SCAN relaxed them with quicker settings: a 2×2×2 k-mesh, a smearing of 0.2 eV, coarser grids, larger cores for a host's late metals, and plane waves that fade out around 390 eV. r²SCAN's energies are single points at those structures, on a 6×6×5 mesh (interpolated from a coarser one) with that cutoff at 450 eV and a search for lower electronic and magnetic states, and are extrapolated from a smearing of 0.1 eV to none. PBEsol, RPBE and optB86b-vdW gave single points on the coarse mesh, with spin only where r²SCAN has moments and with those structures stretched to each one's own lattice, and take r²SCAN's correction for the mesh.", "search": "The potential found 22 forms and tried 91 paths between them. r²SCAN then made 15 relaxations, screened the saddles that could matter by single points, and made 11 climbing-image elastic bands, from bent starts. No saddle's vibrations were calculated. The search allows one vacancy, within 5.8 Å of the guest, and at most one host atom on a wrong site, so it leaves out clusters of vacancies. This is diffusion through the perfect lattice, while in a real film grain boundaries are often much faster.", "definitions": "The migration barrier is the highest saddle of the lowest path found on which the guest can travel without end, over the defect's lowest form. The pair has to travel as a whole, so the vacancy must also get round the guest, or leave it and come back. A binding energy is positive where the two attract. The activation energies are the highest saddle over the lone guest on its site, with and without the cost of making the vacancy, and hold at low temperature while few guests are paired. But where a vacancy costs less than the binding energy, most guests on these sites are paired in equilibrium, so the one with equilibrium vacancies counts from the pair, and equals the migration barrier. Clusters aren't allowed for. A guest that prefers another sort of site has to pay that difference too. A removed host atom goes to a reservoir at either of two limits. Each is where the host meets that pure element (hexagonal close-packed Ti; diamond-cubic Si) or, if that comes first, where the other element's vacancies cost nothing. Each method has its own limits, which are named as in r²SCAN. These are outer bounds, which ignore antisites, the host's other compounds and any that the guest would form. A relaxation volume is by how much the defect would swell the crystal at a fixed shape (which the bulk modulus also assumes), and directions are on the conventional cell's three axes.", "known_errors": "Against measurements, the main method's activation energies with equilibrium vacancies, taken at a pure element's chemical potential or midway between the two and not at these records' narrower limits, were 51% off on average (2.25 eV, and at worst 101% too high, for Mo in MoSi₂) for 10 cases in TiC, ZrC, NbC, NiAl, MoSi₂, TiSi₂, CoSi₂ and TiN, and 9 were too high. That misses our mark for the values. The other functionals erred alike. The cell's size and the search's limits explain a part. The rest, which wasn't tested, is probably that real samples are off stoichiometry, and diffuse by clusters of defects or along boundaries. So diffusion in a real film may be many decades faster. The barrier wasn't checked apart from the other terms. In tests, a final mesh 1.6 times as dense moved 9 barriers by 0.01 eV on average (0.4% of their size, and 0.03 eV at most), and 21 vacancies' formation energies by 0.03 eV on average (1.4% of their size, and 0.13 eV at most). Cells of twice the size moved 14 barriers by 0.09 eV on average (3.0% of their size, and 0.39 eV at most), and 12 vacancies' formation energies by 0.07 eV on average (2.3% of their size, and 0.29 eV at most). VASP in our DFT code's place moved 7 barriers by 0.01 eV on average (0.3% of their size, and 0.02 eV at most), and 4 vacancies' formation energies by 0.01 eV on average (0.3% of their size, and 0.02 eV at most). The search can miss a lower path or form. Of 53 routes that a test searched again, twice as hard and with other potentials, 4 ended with a saddle or a resting form over 0.1 eV lower, and 2 with one that much higher, by up to 23% of the barrier. Binding energies are less sure in proportion. The denser mesh moved 7 of them by 0.03 eV on average (9% of their size, and 0.06 eV at most), and the larger cells moved 10 by 0.04 eV (10%, and 0.14 eV at most).", "host": {"name": "TiSi", "structure": "FeB type", "space_group": "Pnma (62)", "r²SCAN lattice constants, Å": [6.507, 3.631, 4.99], "r²SCAN bulk modulus, GPa": 155, "supercell": "96 sites, at least 11.91 Å from their images", "formation energy, eV per atom": {"r²SCAN": -0.81, "PBEsol": -0.85, "RPBE": -0.74, "optB86b-vdW": -0.77}, "r²SCAN mean Bader charges, e": {"Ti": 1.26, "Si": -1.26}, "r²SCAN chemical potentials, in eV from the pure elements'": {"Ti-rich": {"Ti": 0.0, "Si": -1.61}, "Si-rich": {"Ti": -1.61, "Si": 0.0}}}, "values": {"migration barrier, eV": {"r²SCAN": 3.3, "PBEsol": 3.29, "RPBE": 3.06, "optB86b-vdW": 3.2}, "vacancy's formation energy, eV": {"against pure Ti": {"r²SCAN": 3.43, "PBEsol": 3.44, "RPBE": 3.09, "optB86b-vdW": 3.26}, "Ti-rich": {"r²SCAN": 3.43, "PBEsol": 3.44, "RPBE": 3.09, "optB86b-vdW": 3.26}, "Si-rich": {"r²SCAN": 1.82, "PBEsol": 1.74, "RPBE": 1.61, "optB86b-vdW": 1.71}}, "activation energy with equilibrium vacancies, eV": {"Ti-rich": {"r²SCAN": 6.21, "PBEsol": 6.26, "RPBE": 5.71, "optB86b-vdW": 5.99}, "Si-rich": {"r²SCAN": 4.6, "PBEsol": 4.56, "RPBE": 4.23, "optB86b-vdW": 4.44}}, "binding energy of the lowest pair, eV": {"r²SCAN": 0.52, "PBEsol": 0.47, "RPBE": 0.44, "optB86b-vdW": 0.47}, "activation energy at a fixed concentration of vacancies, eV": {"r²SCAN": 2.78, "PBEsol": 2.82, "RPBE": 2.62, "optB86b-vdW": 2.73}, "r²SCAN binding energy of a pair 4.72 Å apart, partly with the quicker settings, eV": 0.12, "the path's highest hop that moves the guest": {"in which": "the guest moves 3.18 Å", "its top over the lowest pair, eV": {"r²SCAN": 2.73, "PBEsol": 2.76, "RPBE": 2.47, "optB86b-vdW": 2.64}}, "directions": "That barrier is for travel along [0 1 0] or any equivalent. A vacancy that goes further than 5.8 Å from the guest wasn't tried, and might open more directions at that barrier.", "migration barrier in all three dimensions (an upper bound), eV": {"r²SCAN": 3.76, "PBEsol": 3.78, "RPBE": 3.48, "optB86b-vdW": 3.66}, "agreement": "r²SCAN, PBEsol, RPBE and optB86b-vdW put the migration barrier from 3.06 to 3.30 eV, a spread of 7% of r²SCAN's value."}, "rates": {"about": "Each is log₁₀ of a rate in s⁻¹, as ν exp(−E/kT) with that functional's energy. ν is 5.5 THz, the frequency in a sine-shaped well of the limiting hop's r²SCAN height, length and mass. That leaves out the entropy and the number of equivalent hops, which can add two or more decades, and an error of 0.1 eV is 0.75 decades at 400 °C.", "one pair's passages over the highest saddle": {"100 °C": {"r²SCAN": -31.8, "PBEsol": -31.6, "RPBE": -28.6, "optB86b-vdW": -30.4}, "400 °C": {"r²SCAN": -11.9, "PBEsol": -11.9, "RPBE": -10.2, "optB86b-vdW": -11.2}, "800 °C": {"r²SCAN": -2.7, "PBEsol": -2.7, "RPBE": -1.6, "optB86b-vdW": -2.3}}}, "the lowest form, in r²SCAN": {"form": "The guest is on a site of Ti, 0.06 Å from its centre. Empty site: Ti (3.2 Å from the guest).", "guest's nearest atoms' distances, Å": {"Si": [2.47, 2.49, 2.52, 2.52, 2.55, 2.68, 2.7]}, "guest's Bader charge, e": -0.58, "guest's Bader volume, Å³": 18.4, "guest's moment, μB": 0.0, "relaxation volume, Å³": -6.5, "atoms around the guest (x y z from it, Å)": "Si -0.98 0.04 -2.26; Si 1.74 1.79 0.07; Si 1.72 -1.84 0.07; Si -1.46 1.78 1.02; Si -1.41 -1.83 1.09; Si -0.88 -0.01 2.53; Si 2.32 -0.03 -1.37; Ti 0.93 1.79 2.50; Ti 0.89 -1.83 -2.50; Ti 0.93 1.82 -2.52; Ti 0.93 -1.86 2.50; Ti -2.36 -1.88 -1.29; Ti 3.18 -0.03 1.22"}, "the highest saddle, in r²SCAN": {"on a hop in which": "an atom of Ti moves 3.23 Å", "that atom's nearest atoms' distances, Å": {"Si": [2.32, 2.33, 2.98, 3.0, 3.01], "Ti": [2.93, 2.97, 2.99]}, "guest's nearest atoms' distances, Å": {"Si": [2.49, 2.5, 2.5, 2.53, 2.57, 2.64, 2.68], "Ti": [3.19, 3.22]}, "guest's Bader charge, e": -0.59, "guest's Bader volume, Å³": 18.3, "guest's moment, μB": 0.0, "relaxation volume, Å³": 0.1, "atoms around the guest (x y z from it, Å)": "Si 1.73 1.79 0.04; Si -1.40 1.79 1.03; Si -0.70 0.08 -2.40; Si -1.40 -1.82 1.06; Si 1.71 -1.91 0.11; Si 2.37 -0.14 -1.16; Si -0.88 -0.01 2.53; Ti 0.93 1.80 2.46; Ti -2.31 -1.80 -1.34; Ti 0.93 -1.86 -2.48; Ti 0.92 -1.84 2.51; Ti -2.36 1.83 -1.36; Ti 3.18 -0.03 1.25; Ti -3.26 -0.01 1.11"}, "path": {"about": "Energies here are r²SCAN's with the quicker settings, over form A, which is the lowest with the final ones. These hops can be repeated without end, and each round advances the guest by 3.63 Å along [0 1 0] on average.", "forms": {"A": {"energy, eV": 0.0, "form": "The guest is on a site of Ti, 0.06 Å from its centre. Empty site: Ti (3.2 Å from the guest)."}, "B": {"energy, eV": 0.09, "form": "The guest is on a site of Ti, 0.04 Å from its centre. Empty site: Ti (3.2 Å from the guest)."}, "C": {"energy, eV": 0.33, "form": "The guest is on a site of Ti, 0.04 Å from its centre. Empty site: Ti (5.0 Å from the guest)."}, "D": {"energy, eV": 0.1, "form": "The guest is on a site of Ti, 0.05 Å from its centre. Empty site: Ti (3.2 Å from the guest)."}, "E": {"energy, eV": 0.19, "form": "The guest is on a site of Ti, 0.04 Å from its centre. Empty site: Ti (3.4 Å from the guest)."}}, "hops": [{"from": "B", "to": "C", "in which": "an atom of Ti moves 3.23 Å", "top, eV": 3.28}, {"from": "C", "to": "B", "in which": "an atom of Ti moves 3.23 Å", "top, eV": 3.28}, {"from": "B", "to": "D", "in which": "the guest moves 3.18 Å", "top, eV": 2.73}, {"from": "D", "to": "E", "in which": "an atom of Ti moves 3.24 Å", "top, eV": 3.17}, {"from": "E", "to": "D", "in which": "an atom of Ti moves 3.24 Å", "top, eV": 3.17}, {"from": "D", "to": "B", "in which": "the guest moves 3.18 Å", "top, eV": 2.73}]}, "run_times": ["r²SCAN relaxation of the perfect supercell, in our DFT code (96 atoms): 67 s on 16 vCPUs (AMD EPYC).", "r²SCAN single points at the full cutoff, on the fine mesh with a search for lower electronic states, and on the coarse mesh, in our DFT code, 11 runs (95 to 96 atoms): 20 to 33 s each on one H100.", "single points in PBEsol, RPBE, optB86b-vdW, in our DFT code, 4 runs (95 to 96 atoms): 10 to 48 s each on one H100.", "relaxations of a reference crystal or molecule in each functional, in our DFT code, 8 runs (2 to 8 atoms): 6 to 63 s each on 8 vCPUs (AMD EPYC).", "a search for forms and paths with the learned potential PET-MAD-S 1.6, which only proposes structures (95 atoms): 1,392 s on 8 vCPUs (AMD EPYC).", "a stretch of the search for the lowest path, which is many r²SCAN relaxations and elastic bands, in our DFT code (95 atoms): 400 s on one H100.", "a search for single sites' forms with the learned potential PET-MAD-S 1.6, which only proposes structures, 2 runs (95 to 96 atoms): 143 to 288 s each on 4 vCPUs (AMD EPYC, Intel Xeon).", "r²SCAN relaxations of one site, in our DFT code, 2 runs (95 to 96 atoms): 77 to 144 s each on 8 vCPUs (AMD EPYC, AMD EPYC 9755)."]}